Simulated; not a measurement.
{"material": "amorphous Mg₀.₆P₀.₄O₁.₆ on Si", "family": "amorphous insulators on silicon, germanium and other cubic channels", "design": {"channel": "Si", "host": "Mg", "guest": "P", "share": 0.4, "nitrogen": 0}, "what": "band alignment of amorphous Mg₀.₆P₀.₄O₁.₆ and Si(001), as the mean of 10 stacks", "method": "A stack is periodic, with two abrupt interfaces on Si(001), and has no native oxide, interlayer, hydrogen or fixed charge. The insulator has just enough extra anions to take the electrons of the faces' cut bonds. The insulator was melted and quenched between the faces by the learned potential PET-MAD, with every mass set to 25 u, under restraints that keep the channel whole, its back bonds free of anions, the anions apart and the film unpolarised. Then r²SCAN relaxed it for up to about eight steps at one k-point, with the channel's inner planes held, and lined up the two sides by the potentials at their atoms. The insulator's edges are medians over 6 cells of the glass alone, which PET-MAD quenched and r²SCAN relaxed. They are from PBE0 with 1/ε∞ of exact exchange, in one snapshot of PET-MAD's zero-point and 300 K vibrations. The channel's edges are HSE06's at r²SCAN's lattice, with the valence edge raised as spin–orbit coupling raises r²SCAN's. The code is our DFT code, but for the channel's lattice and spin–orbit shift and the glass's ε∞, which are VASP's. The optical permittivity is from r²SCAN in VASP.", "check_against_measurements": {"summary": "This method failed its check, against internal photoemission from one group on 12 channels and photoemission from seven groups on silicon. Between channels, a change in the insulator's conduction edge over the channel's valence edge was 0.68 eV off (root mean square), where 0.5 was allowed and predicting no change gives 0.70. A change of insulator was 0.69 eV off for electrons, against 0.64, and 0.87 for holes, against 0.92. Without silica, both were about twice as far off as predicting no change. Against internal photoemission, the conduction edges of insulators other than silica lay 0.5 eV too low on silicon, on average, and 0.5 eV too high on germanium. Barriers for holes were 0.7 eV too high on average, and Al₂O₃'s and HfO₂'s on silicon 0.9 to 2.3 eV too high. Nine of the alloy channels weren't compared, SiGe among them. The channel's gap, which the barrier for electrons subtracts, is unchecked, as are the density, the permittivity and the bonds.", "properties": {}}, "caveats": ["The potential feels no long-range field, and it sets where the ions near the interface end up, and so the interface's dipole. Melting eight pairs again in r²SCAN moved their mean barriers by up to 0.7 eV, and the standard errors leave that out.", "A stack has a gap if r²SCAN gives it over 0.3 eV at its one k-point. The others are averaged in, and the mean is unsound if they are the majority.", "By our own rule, a cell is partly crystallised if its cations' strongest Bragg peak is over half a perfect crystal's. Glassy ones have 0.15 to 0.4 of it, and some lie between.", "The hybrid's gaps of these glasses can miss those of real films by about 2 eV either way. Silica's is 9.9 eV against a measured 8.9 (Afanas'ev and Stesmans, 2000)."], "against_photoemission": "This very pair wasn't compared. In the check's MgO on Si, the insulator's conduction edge over the channel's valence edge is 0.80 eV below one group's measured value, and the barrier for holes is 0.31 eV above what follows from that group's gap of the insulator. This design may miss by another amount.", "percent_of_stacks_with_a_gap": 60.0, "channel_gap_ev": 1.117, "values": {"electron_barrier_ev": 3.05, "hole_barrier_ev": 4.231, "insulator_gap_ev": 8.398, "density_g_cm3": 2.549, "optical_permittivity": 2.292}, "standard_errors_of_sampling": {"electron_barrier_ev": 0.146, "hole_barrier_ev": 0.172, "insulator_gap_ev": 0.09, "density_g_cm3": 0.048, "optical_permittivity": 0.031}, "standard_deviation_between_stacks_ev": 0.448, "with_the_glass_edges_from": {"r2scan": {"electron_barrier_ev": 2.002, "hole_barrier_ev": 1.876}, "hse06": {"electron_barrier_ev": 2.263, "hole_barrier_ev": 2.728}, "dielectric_dependent_pbe0_at_rest": {"electron_barrier_ev": 3.214, "hole_barrier_ev": 4.415}}, "partly_crystallised_but_counted_with_the_rest": {"stacks": "0 of 10", "cells_of_the_glass": "0 of 6"}, "definitions": "The barrier for holes is the channel's valence edge less the insulator's, and that for electrons is the insulator's conduction edge less the channel's. By our own rule, the glass's valence edge passes over one filled level for every 20 anions, which in oxides usually puts it 0.2 to 0.7 eV under the highest, and with nitrogen can put it further. Its conduction edge passes over up to as many empty levels that are spread over fewer than ten atoms.", "run_times": ["r²SCAN and HSE06 on the channel's crystal in our DFT code (8 atoms): 26 s on 16 vCPUs (Intel Xeon).", "melt, quench and vibrations of the glass with PET-MAD, 6 runs (117 atoms): 2,552 to 2,746 s each on 4 vCPUs (AMD EPYC).", "r²SCAN relaxation of the glass in our DFT code, 6 runs (117 atoms): 123 to 1,277 s each on 16 vCPUs (AMD EPYC, Intel Xeon).", "levels of the glass in our DFT code, once with HSE06 and twice with dielectric-dependent PBE0, 6 runs (117 atoms): 252 to 378 s each on 16 vCPUs (AMD EPYC, Intel Xeon).", "melt and quench of the insulator on the channel with PET-MAD, 10 runs (234 atoms): 1,162 to 1,395 s each on 16 vCPUs (AMD EPYC, Intel Xeon).", "r²SCAN relaxation of the stack in our DFT code, 10 runs (234 atoms): 150 to 381 s each on 16 vCPUs (Intel Xeon)."]}